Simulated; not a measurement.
{"formula": "La2PdCu6Al3", "space_group": "P2/m", "property": "orbital make-up of the electronic states", "method": {"name": "r²SCAN, with Löwdin's projections of the states", "program": "our DFT code", "known_error": "In our tests on 61 crystals, our DFT code and VASP agreed within 0.05 eV on a centre and 1 point on a share nine times in ten, but another choice of orbitals often changes a share by 10 to 60% of itself, and typically moves a centre by 0.1 eV, or by 0.3 for an early metal's d and 0.7 for a metal's p."}, "notes": ["Our DFT code projects the states on free atoms' orbitals, made orthogonal by Löwdin's method, and our own script averages over energy, so counts and shares are approximate.", "A shell's centre is the mean energy of the middle 80% of its filled states, over all its element's atoms, and its marks are the means around their 10% and 90% points. Its count includes its share of the bonds, so a formally empty shell has one too.", "Energies are from the Fermi level, and states are counted down to −12 eV, or −17 for La 5d and Al 3p. A shell may have gaps between its marks, so its centre is a mean and needn't be a level. Weight in a distant band can pull a mark far out, and the centre too.", "Densities of states are of both spins, and are converged to about 5%, except beside narrow peaks and in dips. Those at the Fermi level are averaged over about 0.1 eV, so beside a steep edge they take in its tail.", "The rest of the states lies in shells that aren't named, such as most elements' outer s, or in no orbital, as between the atoms. Most metals' empty p shells aren't projected on, so their neighbours' counts and shares take in part of that weight.", "The d shell of La is wide enough to take in part of the neighbours' states, so its weight in the filled states and at the Fermi level can be too high.", "The f shell of La is empty in the free atom, so its count is mixed in from other states, and its weight in the filled states and at the Fermi level depends much on the projection."], "structure": {"cell": {"a": 5.343, "b": 4.172, "c": 9.016, "beta": 90.98}, "sites": [["La", "2m", 0.2296, 0, 0.2454], ["Pd", "1b", 0, 0.5, 0], ["Cu", "1e", 0.5, 0.5, 0], ["Cu", "1h", 0.5, 0.5, 0.5], ["Cu", "2m", 0.2657, 0, 0.5845], ["Cu", "2m", 0.2843, 0, 0.9097], ["Al", "1f", 0, 0.5, 0.5], ["Al", "2n", 0.2694, 0.5, 0.7524]], "relaxed_in": "r²SCAN", "starting_structure": "a calculated one, made by putting other elements into a structure from the Materials Project or the Crystallography Open Database and relaxing it with the learned potential PET-OMat"}, "values": {"filled_shells": {"La 5d": {"electrons_per_atom": 2.4, "centre_eV": -2.43, "lower_mark_eV": -5.8, "upper_mark_eV": -0.3}, "La 4f": {"electrons_per_atom": 0.2, "centre_eV": -2.12, "lower_mark_eV": -4.4, "upper_mark_eV": -0.2}, "Pd 4d": {"electrons_per_atom": 9.4, "centre_eV": -3.25, "lower_mark_eV": -4.7, "upper_mark_eV": -1.9}, "Cu 3d": {"electrons_per_atom": 9.7, "centre_eV": -3.24, "lower_mark_eV": -4.2, "upper_mark_eV": -2.3}, "Al 3p": {"electrons_per_atom": 2.5, "centre_eV": -3.09, "lower_mark_eV": -6.9, "upper_mark_eV": -0.5}}, "states_at_the_fermi_level_per_eV_per_atom": 0.47, "mean_states_per_eV_per_atom_in_ranges_from_the_fermi_level": {"−1.5 to 0 eV": 0.49, "−0.3 to 0 eV": 0.5, "0 to 0.3 eV": 0.48, "0 to 1.5 eV": 0.38}, "shares_at_the_fermi_level_percent": {"La 5d": 31, "Al 3p": 27, "Cu 3d": 13, "Pd 4d": 5, "La 4f": 3, "the rest": 22}, "states_at_the_fermi_level_per_eV_per_atom_of_its_element": {"La 5d": 0.86, "La 4f": 0.084, "Pd 4d": 0.26, "Cu 3d": 0.12, "Al 3p": 0.5}}, "ground_state": {"method": "r²SCAN", "program": "our DFT code", "energy_above_hull_meV_per_atom": 11, "magnetic_order": "none"}, "notes_on_the_results": {"notes": ["Within 1.5 eV of the Fermi level the density of states, per eV and atom and averaged over about 0.1 eV, is highest (0.54) at −0.80 eV. Within 1.5 eV of the Fermi level it is lowest (0.22) at +1.45 eV."]}, "run_times": {"this_property": ["Our DFT code, r²SCAN single point with density of states (12 atoms, 252 k-points, 1,536-point k-mesh for the density of states): 53 s on 16 vCPUs (AMD EPYC)."]}}